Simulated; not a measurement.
{"material": "amorphous Zr₄₉Sc₃₂Hf₁₉ oxynitride with 9% N", "family": "amorphous high-κ oxides", "design": {"base": "Zr", "second": "Sc", "second_percent": 32, "third": "Hf", "third_percent": 19, "fourth": null, "fourth_percent": 0, "nitrogen": 9}, "nominal_atomic_percent": {"Hf": 6.88, "N": 5.74, "O": 58.04, "Sc": 11.59, "Zr": 17.75}, "method": "One cell of this glass, which learned potentials quenched from the melt and DFT then relaxed. One cell's values scatter about the glass's. Springs kept the hot anions from pairing. So fast a quench leaves more disorder than a real glass has, and the composition may really crystallise or unmix. VASP then calculated the cells in r²SCAN+rVV10 at one k-point, without spin. A cell counts as relaxed if no force is over 0.15 eV/Å. A learned potential proposes how the ions follow a strain or a field, and directions in which it slides are pinned. That can leave one cell's modulus a fifth too high. The moduli are Voigt's averages, an upper bound. Neighbours are counted within 1.32 times the cation's usual distance to its three nearest anions, and their means are over the cations. The mean bond length averages each kind of bond's median. The formation energy is from the elements' crystals and molecules, whose runs had their own cutoff and k-meshes, with no correction. The electrons' responses are plain r²SCAN's. The spectrum is of independent electrons on a finer mesh, with the empty bands raised by HSE06's shift. Tauc's line is fitted where α is 30,000 to 200,000 per cm, and no gap is given where it ends well below the cells' lowest transitions. The index is at 633 nm, from ε∞ in a finite field, with that spectrum's dispersion.", "check_against_measurements": {"summary": "Against measurements on dense films and bulk glasses of oxides and oxynitrides, this method's mean error, and its root-mean-square error in a change, were: density 1% low and 5% (45 cases); Young's modulus 18% low and 21% (29 cases); index 1% high and 3% (34 cases); dielectric constant κ 3% low and 37% (76 cases); Tauc gap 13% low and 23% (31 cases, and 1 with no value). Over amorphous materials of all sorts, they were 1% high and 2% for 50 bond lengths, and 1% high and 13% for 53 coordination numbers. No formation energy or thermal conductivity was compared.", "properties": {"density": {"bar": "met", "least_change_taken_as_resolved": "12%"}, "Young's modulus": {"bar": "missed, with an error in a change of 21% (23% among films), against a bar of 11% and 64% for predicting no change", "least_change_taken_as_resolved": "26%"}, "refractive index": {"bar": "missed, with an error in a change of 4.1% among films, against a bar of 3.5% and 19% for predicting no change", "least_change_taken_as_resolved": "7%"}, "dielectric constant κ": {"bar": "missed, with an error in a change of 37% (45% among films), against a bar of 15% and 90% for predicting no change", "least_change_taken_as_resolved": "57%"}, "Tauc gap": {"bar": "missed, with an error in a change of 23%, against a bar of 9% and 39% for predicting no change", "least_change_taken_as_resolved": "26%"}, "mean bond length": {"bar": "missed, with an error in a change of 2.7% among films, against a bar of 2% and 22% for predicting no change", "least_change_taken_as_resolved": "4%"}, "mean coordination number": {"bar": "missed, with an error in a change of 13% (15% among films), against a bar of 10% and 69% for predicting no change", "least_change_taken_as_resolved": "17%"}}}, "known_limit": "In the comparison with measurements, five of nine films with much La or Zr had a calculated κ of 1.6 to 1.8 times the measured one, though two of LaLuO₃ had a third too little. So a rise in κ that comes from adding either may not be real.", "atoms_in_the_cell": {"Hf": 7, "N": 6, "O": 59, "Sc": 12, "Zr": 18}, "density_g_per_cm3": 5.839, "youngs_modulus_gpa": 145.168, "mean_coordination": 6.243, "mean_bond_length_angstrom": 2.128, "formation_energy_ev_per_atom": -3.513, "static_dielectric_constant": 24.021, "refractive_index": 2.217, "tauc_gap_ev": 4.249, "bulk_modulus_gpa": 134.404, "shear_modulus_gpa": 54.989, "electronic_dielectric_constant": 4.719, "hse06_gap_between_levels_at_gamma_ev": 4.38, "failures": [], "structure_from_the_learned_potential": {"cubic_cell_side_angstrom": 10.849, "positions_angstrom": {"Hf": [[2.072, 10.227, 10.76], [0.631, 9.43, 4.865], [6.61, 4.402, 9.88], [0.784, 6.246, 0.12], [5.788, 10.568, 5.922], [0.723, 6.332, 7.568], [3.789, 2.609, 0.63]], "N": [[5.823, 10.251, 10.573], [6.243, 6.381, 3.017], [1.305, 1.603, 6.943], [3.031, 1.144, 10.221], [2.413, 6.002, 1.415], [7.521, 5.916, 8.735]], "O": [[2.856, 3.952, 10.09], [0.0, 4.695, 1.356], [4.27, 9.576, 4.951], [10.384, 5.251, 6.165], [8.09, 3.436, 8.928], [5.074, 5.786, 10.618], [7.403, 8.581, 8.397], [5.082, 4.094, 4.872], [0.435, 0.062, 0.967], [9.43, 8.295, 4.938], [9.637, 9.169, 10.202], [1.773, 0.345, 4.29], [0.661, 8.039, 3.222], [8.576, 10.518, 1.198], [7.23, 3.425, 6.412], [4.642, 7.414, 8.449], [7.812, 6.055, 6.047], [8.113, 1.201, 9.892], [7.228, 3.373, 3.33], [2.796, 6.15, 6.922], [7.733, 4.795, 0.769], [3.59, 6.94, 3.688], [9.774, 2.126, 1.811], [10.238, 10.365, 6.057], [0.248, 1.489, 9.395], [4.882, 1.379, 1.937], [4.273, 10.356, 7.437], [2.698, 3.411, 5.461], [1.898, 9.885, 6.522], [1.386, 5.369, 4.243], [6.251, 9.618, 3.17], [7.716, 10.778, 5.353], [8.934, 10.686, 8.045], [8.92, 5.549, 3.404], [1.305, 9.642, 8.947], [9.78, 7.004, 0.664], [4.884, 1.411, 5.171], [5.421, 2.669, 10.188], [5.214, 4.673, 8.023], [3.638, 9.324, 9.797], [0.239, 2.934, 3.91], [2.021, 2.42, 1.82], [2.953, 9.98, 1.745], [9.7, 2.739, 6.87], [9.889, 7.788, 7.708], [6.24, 1.09, 7.575], [1.179, 8.302, 0.589], [3.741, 2.073, 7.743], [4.574, 8.027, 1.396], [1.941, 6.813, 9.213], [0.876, 7.568, 5.853], [1.306, 4.251, 7.81], [5.232, 6.427, 5.621], [8.682, 8.326, 2.58], [4.272, 3.943, 2.244], [10.407, 5.783, 9.245], [7.28, 7.81, 0.088], [10.3, 10.409, 3.3], [6.569, 8.578, 5.973]], "Sc": [[1.542, 4.312, 2.48], [5.281, 8.131, 10.322], [2.457, 8.011, 2.198], [5.27, 3.049, 6.71], [8.221, 10.109, 3.405], [8.655, 4.659, 7.32], [5.369, 2.598, 3.444], [9.787, 1.209, 0.125], [3.591, 5.543, 8.906], [2.962, 8.731, 8.015], [8.987, 3.879, 2.159], [4.988, 10.237, 1.679]], "Zr": [[6.31, 6.874, 7.379], [3.327, 5.375, 5.189], [5.304, 7.991, 4.222], [2.907, 0.778, 6.001], [4.763, 0.604, 9.185], [0.635, 3.363, 5.904], [8.928, 7.244, 9.477], [7.83, 6.742, 1.737], [8.173, 1.798, 7.791], [8.627, 9.11, 6.615], [1.962, 2.567, 8.78], [4.457, 5.91, 1.714], [10.178, 9.062, 1.379], [0.641, 1.268, 2.815], [10.483, 6.571, 4.469], [0.254, 0.046, 7.811], [6.918, 5.061, 4.537], [7.796, 10.084, 10.053]]}}, "structure_relaxed_by_dft": {"cubic_cell_side_angstrom": 10.824, "positions_angstrom": {"Hf": [[2.065, 10.188, 10.731], [0.635, 9.41, 4.861], [6.586, 4.386, 9.866], [0.793, 6.215, 0.118], [5.765, 10.546, 5.874], [0.729, 6.323, 7.553], [3.767, 2.596, 0.627]], "N": [[5.809, 10.24, 10.569], [6.229, 6.349, 3.014], [1.285, 1.601, 6.924], [3.012, 1.145, 10.181], [2.403, 5.988, 1.421], [7.505, 5.902, 8.731]], "O": [[2.831, 3.954, 10.085], [0.01, 4.672, 1.344], [4.23, 9.544, 4.916], [10.362, 5.25, 6.159], [8.012, 3.409, 8.87], [5.058, 5.771, 10.593], [7.378, 8.555, 8.382], [5.065, 4.085, 4.86], [0.436, 0.054, 0.967], [9.441, 8.274, 4.939], [9.628, 9.157, 10.194], [1.763, 0.343, 4.274], [0.66, 8.024, 3.209], [8.549, 10.501, 1.209], [7.22, 3.473, 6.334], [4.622, 7.395, 8.433], [7.818, 6.082, 6.052], [8.101, 1.198, 9.855], [7.21, 3.358, 3.315], [2.8, 6.136, 6.904], [7.712, 4.779, 0.766], [3.59, 6.9, 3.668], [9.739, 2.107, 1.81], [10.211, 10.353, 6.038], [0.246, 1.469, 9.373], [4.864, 1.389, 1.933], [4.28, 10.327, 7.39], [2.695, 3.367, 5.423], [1.889, 9.879, 6.512], [1.384, 5.347, 4.244], [6.236, 9.638, 3.212], [7.711, 10.771, 5.352], [8.914, 10.638, 8.036], [8.896, 5.539, 3.408], [1.306, 9.585, 8.927], [9.762, 6.977, 0.677], [4.878, 1.42, 5.134], [5.394, 2.655, 10.163], [5.214, 4.662, 8.008], [3.654, 9.34, 9.749], [0.224, 2.937, 3.895], [2.001, 2.394, 1.8], [2.945, 9.962, 1.738], [9.681, 2.74, 6.859], [9.877, 7.782, 7.703], [6.22, 1.116, 7.519], [1.191, 8.27, 0.583], [3.731, 2.075, 7.72], [4.567, 8.015, 1.399], [1.941, 6.789, 9.199], [0.897, 7.557, 5.847], [1.321, 4.25, 7.779], [5.226, 6.402, 5.61], [8.647, 8.314, 2.593], [4.197, 3.938, 2.253], [10.375, 5.753, 9.211], [7.263, 7.815, 0.102], [10.272, 10.374, 3.298], [6.548, 8.566, 5.955]], "Sc": [[1.557, 4.29, 2.474], [5.262, 8.12, 10.298], [2.457, 7.99, 2.197], [5.27, 3.039, 6.695], [8.205, 10.122, 3.379], [8.646, 4.66, 7.326], [5.344, 2.605, 3.435], [9.758, 1.19, 0.123], [3.582, 5.522, 8.884], [2.965, 8.723, 7.976], [8.967, 3.859, 2.169], [4.975, 10.226, 1.701]], "Zr": [[6.294, 6.864, 7.368], [3.324, 5.353, 5.172], [5.299, 7.961, 4.222], [2.899, 0.8, 5.957], [4.749, 0.605, 9.156], [0.628, 3.356, 5.888], [8.915, 7.228, 9.465], [7.817, 6.725, 1.739], [8.163, 1.767, 7.751], [8.606, 9.084, 6.59], [1.952, 2.556, 8.755], [4.458, 5.894, 1.723], [10.163, 9.029, 1.392], [0.628, 1.26, 2.804], [10.465, 6.549, 4.455], [0.253, 0.022, 7.799], [6.925, 5.03, 4.568], [7.771, 10.052, 10.039]]}}, "run_times": ["melt and quench on the learned potential PET-MAD-S 1.6 (with VASP's single points, to correct its pressure), 6 runs (100 to 102 atoms): 6,323 to 13,304 s each on 4 vCPUs (AMD EPYC).", "r²SCAN+rVV10 relaxation in VASP, 6 runs (100 to 102 atoms): 219 to 1,460 s each on 16 vCPUs (AMD EPYC).", "r²SCAN response to a field in VASP, 4 runs (100 to 102 atoms): 2,042 to 2,421 s each on 16 vCPUs (AMD EPYC).", "r²SCAN+rVV10 force constants in VASP, 4 runs (100 to 102 atoms): 340 to 833 s each on 16 vCPUs (AMD EPYC, Intel Xeon).", "r²SCAN+rVV10 elastic constants in VASP, 6 runs (100 to 102 atoms): 847 to 1,505 s each on 16 vCPUs (AMD EPYC, Intel Xeon).", "HSE06 levels in VASP, 4 runs (100 to 102 atoms): 127 to 311 s each on 16 vCPUs (AMD EPYC, Intel Xeon).", "r²SCAN optical spectrum in VASP, 4 runs (100 to 102 atoms): 420 to 860 s each on 16 vCPUs (AMD EPYC, Intel Xeon)."]}